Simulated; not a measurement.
{"formula": "BiNiF6", "space_group": "P312", "property": "relaxed structure and formation energy", "method": {"name": "r²SCAN+U (U = 2.4 eV on Ni)", "program": "dft", "known_error": "On oxides and halides with a U in our tests, it missed measured formation enthalpies by 0.03 eV per atom and volumes by 1% on average. Its competing phases and elements may have used any of our builds. Put on one zero, their energies agreed within 0.13 meV per atom in nine of ten, but about one magnetic run in fifty ended in another state."}, "notes": ["A learned potential took the relaxation's first steps, and DFT finished it. No distortion of lower symmetry was looked for, except any that an order of spins or orbitals brings, so the crystal may be unstable against one.", "The values with spin–orbit coupling rest on a further run, with no atom moved and the spins started along c. All the others leave it out. In our tests on four compounds of Pb, formation energies lay 0.12 eV per atom below measured enthalpies on average without the coupling, and 0.03 below with it.", "The hull is built from a list of measured and predicted phases of these elements, in the same method. Most of those were relaxed by a learned potential and then loosely by DFT, which in a few left the potential's cell as it was.", "The energies of the metals with a U, and of O₂, F₂ and Cl₂, each have a shift that is fitted to measured formation enthalpies.", "In our tests on fluorides of Cr and Co, the method favoured the metal's higher valence by about 0.2 eV per metal atom, which bears on the energy above the hull.", "The states at the Fermi level are averaged over about 0.1 eV.", "The formation energy is relative to rhombohedral Bi, Ni's fitted energy and F₂'s fitted energy.", "Our list of phases has no other structure of this formula, so none was compared.", "r²SCAN+U can choose the wrong magnetic order, or give one to a crystal that really has none."], "caution": "Some of these results are doubtful; see the notes after them.", "structure": {"cell": {"a": 5.097, "c": 4.902}, "sites": [["Bi", "1a", 0, 0, 0], ["Ni", "1d", "1/3", "2/3", 0.5], ["F", "6l", 0.0245, 0.3524, 0.2611]], "relaxed_in": "r²SCAN+U (U = 2.4 eV on Ni)", "before_relaxation": {"source": "a calculated one from the Alexandria database", "space_group": "P312", "cell": {"a": 5.19, "c": 4.956}, "sites": [["Bi", "1a", 0, 0, 0], ["Ni", "1d", "1/3", "2/3", 0.5], ["F", "6l", 0.0252, 0.3508, 0.2603]]}}, "values": {"formation_energy_eV_per_atom": -2.215, "energy_above_hull_meV_per_atom": 42, "band_gap_eV": 0.0, "states_at_fermi_level_per_eV_per_atom": 0.13, "unenhanced_sommerfeld_coefficient_mJ_per_K2_per_mol_of_atoms": 0.32, "density_g_per_cm3": 5.75, "volume_Å3_per_atom": 13.79, "magnetic_order": "ferromagnetic", "kind_of_order_is_decided_in_this_method": true, "net_moment_μB_per_formula_unit": 1.09, "formation_energy_with_spin_orbit_eV_per_atom": -2.142, "band_gap_with_spin_orbit_eV": 0.0, "states_at_fermi_level_with_spin_orbit_per_eV_per_atom": 0.13, "dimensions_of_bonding": 3, "is_polar": false, "nearest_neighbours_Å": {"Ni–F": 1.97, "Bi–F": 2.16}, "neighbours": {"Bi": "6 F at 2.16 Å [BiF₆ octahedron, angles 88 to 96°]", "Ni": "6 F at 1.97 Å [NiF₆ octahedron]", "F": "1 Ni at 1.97 Å and 1 Bi at 2.16 Å (Ni–F–Bi 136°)"}, "shortest_distances_of_other_pairs_Å": {"Bi–Ni": 3.83}, "lowest_mixture_of_other_formulas": [{"formula": "BiF5", "space_group": "I4/m", "share_of_atoms": 0.375, "formation_energy_eV_per_atom": -1.958, "structure_is_from": "the Materials Project"}, {"formula": "NiF2", "space_group": "P4_2/mnm", "share_of_atoms": 0.375, "formation_energy_eV_per_atom": -2.309, "structure_is_from": "the Materials Project"}, {"formula": "BiF3", "space_group": "Pnma", "share_of_atoms": 0.25, "formation_energy_eV_per_atom": -2.628, "structure_is_from": "the Materials Project"}], "energy_above_that_mixture_meV_per_atom": 42}, "notes_on_the_results": {"notes": ["Through its 6 F, Bi shares corners with 6 Ni. Through its 6 F, Ni shares corners with 6 Bi.", "Occupations of the d shells' natural orbitals, out of 1 for each spin, with U = 2.4 eV on Ni: Ni, majority 1.00, 0.99 × 2, 0.96 × 2 and minority 1.00 × 3, 0.12 × 2.", "The electrons with a U may settle in several states, and this is the lowest that a search found in this cell.", "It has no gap, as the valence and conduction bands overlap, by at least 0.51 eV.", "With spin–orbit coupling it has no gap, as the valence and conduction bands, of both spins together, overlap by at least 0.51 eV. Without it there is none, as they overlap by at least 0.51 eV. The two overlaps come from different k-points, so a change in them needn't all be the coupling's.", "The crystal comes out as a metal with its U, which suits insulators: a U favours moments, and an order of charges or orbitals that would open a gap can be missed."]}, "run_times": {"relaxation_and_ground_state": ["The learned potential PET-OMat, first guess at the structure, which DFT may not use (8 atoms): 10 s on 4 vCPUs (AMD EPYC).", "r²SCAN+U single point, 11 runs: from 11 s (8 atoms, 4×4×4 k-mesh, spin-polarised, light settings) to 38 s (8 atoms, 384 k-points, spin-polarised, light settings) on 4 vCPUs (Intel Xeon), summing to 4.2 min.", "r²SCAN+U single point, 8 runs (spin-polarised): from 18 s (8 atoms, 1,440 k-points) to 3.1 min (32 atoms, 360 k-points) on 16 vCPUs (Intel Xeon), summing to 7.5 min.", "r²SCAN+U search for the lowest filling of the orbitals, 2 runs (8 atoms, 3×3×3 k-mesh, spin-polarised, light settings): 12 to 14 s each on 4 vCPUs (Intel Xeon).", "r²SCAN+U relaxation, 4 runs (6 steps): from 16 s (8 atoms, 8×8×8 k-mesh) to 2.8 min (32 atoms, 96 k-points, spin-polarised) on 16 vCPUs (Intel Xeon), summing to 3.8 min.", "r²SCAN+U single point with band energies, 4 runs (8 atoms, 1,440 k-points, spin-polarised): from 21 s (bands at 15 k-points) to 55 s (bands at 826 k-points) on 16 vCPUs (Intel Xeon), summing to 2.3 min.", "r²SCAN+U single point with density of states (8 atoms, 6×6×6 k-mesh, 12×12×12 k-mesh for the density of states, spin-polarised): 19 s on 16 vCPUs (Intel Xeon).", "r²SCAN+U+SOC single point with density of states (8 atoms, 6×6×6 k-mesh, 12×12×12 k-mesh for the density of states): 65 s on 16 vCPUs (Intel Xeon).", "r²SCAN+U+SOC single point with band energies (8 atoms, 6×6×6 k-mesh, bands at 18 k-points): 27 s on 16 vCPUs (Intel Xeon).", "Together these used 4.4 vCPU-hours."]}}